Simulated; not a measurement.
{"formula": "Ag2B2Se3S", "space_group": "C2", "property": "Seebeck coefficient against doping and temperature", "of": {"carriers": "holes"}, "method": {"name": "Boltzmann equation at a constant relaxation time, on r²SCAN's bands with spin–orbit coupling", "program": "The DFT code and BoltzTraP2 26.3.1", "known_error": "In our only tests with gaps over 1 eV in r²SCAN, on three oxides and TiCoSb, whose gaps reach 2.2 eV, it fell short of all 14 measured coefficients, typically by a third."}, "notes": ["BoltzTraP2 interpolated the bands from 548 k-points that symmetry leaves distinct, and misses further points near the edges by about 2 meV.", "Each mass is that of one parabolic band with as many holes and the same conductivity or Seebeck coefficient.", "The values without an axis are for grains of all orientations side by side. In so low a symmetry the axes are the conductivity's principal ones, which are found anew at each doping and temperature.", "While one sign of carrier conducts, the coefficient depends on how the relaxation time changes with energy, and not on its length. The second set of values has scattering in proportion to the density of states, which in doped crystals missed measurements by more, nearly always falling short, and sometimes had the wrong sign.", "Doping only moves the Fermi level in the static crystal's bands, which is crude at 10²¹ per cm³. Phonon drag and polarons are left out, and whether the crystal can be so doped or so heated isn't calculated.", "The remaining notes are on the crystal's structure and ground state.", "r²SCAN puts Cu's and Ag's filled d levels too high, so such a compound's gap is typically 0.6 to 1.1 eV too narrow, and can close."], "caution": "Some of these results are doubtful; see the notes after them.", "structure": {"cell": {"a": 10.327, "b": 5.816, "c": 5.63, "beta": 120.14}, "sites": [["Ag", "4c", 0.1112, 0, 0.8799], ["B", "4c", 0.1215, 0.4686, 0.3835], ["Se", "2a", 0, 0.6316, 0], ["Se", "4c", 0.2601, 0.2323, 0.3364], ["S", "2b", 0, 0.3084, 0.5]], "relaxed_in": "r²SCAN", "starting_structure": "a guess, made by putting other elements into a known structure and scaling its cell"}, "values": {"net_doping_per_cm3": [1e+18, 1e+19, 1e+20, 1e+21], "seebeck_coefficient_microvolt_per_K": {"300 K": [618, 423, 243, 104], "600 K": [742, 544, 349, 170], "900 K": [796, 597, 400, 209]}, "seebeck_coefficient_with_scattering_by_density_of_states_microvolt_per_K": {"300 K": [470, 277, 118, 53], "600 K": [629, 432, 244, 104], "900 K": [713, 515, 320, 151]}, "seebeck_coefficient_by_axis_microvolt_per_K": {"best conducting": {"300 K": [597, 403, 255, 107], "600 K": [748, 550, 354, 171], "900 K": [798, 599, 402, 209]}, "second": {"300 K": [638, 442, 234, 110], "600 K": [747, 550, 355, 176], "900 K": [802, 604, 406, 215]}, "third": {"300 K": [623, 426, 237, 87], "600 K": [722, 524, 329, 155], "900 K": [780, 582, 385, 198]}}, "conductivity_over_relaxation_time_1e18_per_ohm_m_s": {"300 K": [0.034, 0.33, 3.1, 25], "600 K": [0.025, 0.25, 2.5, 22], "900 K": [0.022, 0.21, 2.1, 20]}, "conductivity_over_relaxation_time_by_axis_1e18_per_ohm_m_s": {"best conducting": {"300 K": [0.039, 0.39, 3.6, 30], "600 K": [0.03, 0.3, 3.0, 27], "900 K": [0.026, 0.26, 2.6, 24]}, "second": {"300 K": [0.036, 0.36, 3.5, 28], "600 K": [0.028, 0.28, 2.8, 26], "900 K": [0.025, 0.25, 2.5, 23]}, "third": {"300 K": [0.025, 0.25, 2.4, 16], "600 K": [0.018, 0.17, 1.7, 14], "900 K": [0.014, 0.14, 1.3, 12]}}, "fermi_level_below_the_valence_band_top_eV": {"300 K": [-0.1, -0.04, 0.02, 0.12], "600 K": [-0.3, -0.18, -0.05, 0.09], "900 K": [-0.51, -0.33, -0.15, 0.04]}, "conductivity_mass_in_electron_masses": {"300 K": [0.84, 0.84, 0.9, 1.1], "600 K": [1.1, 1.1, 1.1, 1.3], "900 K": [1.3, 1.3, 1.3, 1.4]}, "seebeck_mass_in_electron_masses": {"300 K": [2.6, 2.7, 3.0, 3.8], "600 K": [3.4, 3.4, 3.5, 3.7], "900 K": [3.5, 3.5, 3.5, 3.5]}, "highest_power_factor_over_relaxation_time_1e10_W_per_m_K2_s": {"300 K": 27, "600 K": 64, "900 K": 87}, "doping_at_that_power_factor_per_cm3": {"300 K": 7e+20, "600 K": 1e+21, "900 K": 1e+21}, "seebeck_coefficient_at_that_power_factor_microvolt_per_K": {"300 K": 124, "600 K": 170, "900 K": 209}, "gap_of_these_bands_eV": 2.04}, "ground_state": {"method": "r²SCAN", "program": "dft", "energy_above_hull_meV_per_atom": 64, "magnetic_order": "none"}, "notes_on_the_results": {"notes": ["The bands have a gap of 2.04 eV, against a gap of 2.07 eV without spin–orbit coupling.", "Within 0.3 eV of their top, the valence bands have maxima at Γ (one valley), at a point near k = (0.83, 0, −0.46) (2 valleys, in one spin–orbit branch, 0.01 eV lower), at a point near k = (0, 0.64, 0) (2 valleys, in one spin–orbit branch, 0.02 eV lower), at a point near k = (0.44, 0.42, 0) (4 valleys, in one spin–orbit branch, 0.04 eV lower) and further off at other points. Here k is in the reciprocal axes of the conventional cell. Valleys with a barrier of under 15 meV between them count as one. Where the coupling parts the spins, a valley that is named for a point may lie beside it.", "The highest power factor is sought among the dopings of 10¹⁷ to 10²¹ per cm³ that give the coefficient the carriers' own sign, and leave the Fermi level within 0.5 eV of the gap. At 600 and 900 K it is still rising at one of those limits.", "The remaining notes are on the crystal's structure and ground state.", "The crystal's relaxation moved far from the starting structure."]}, "run_times": {"this_property": ["r²SCAN+SOC single point with band energies, 3 runs (8 atoms, 4×4×4 k-mesh): from 20 s (bands at 80 k-points) to 46 s (bands at 289 k-points) on 16 vCPUs (AMD EPYC), summing to 98 s.", "BoltzTraP2, band interpolation and Boltzmann transport (8 atoms, 12 bands, 548 irreducible k-points): 10 s on 4 vCPUs (AMD EPYC).", "BoltzTraP2, band interpolation and search for valleys (8 atoms, 12 bands, 548 irreducible k-points): 6 s on 4 vCPUs (AMD EPYC).", "Together these used 27 vCPU-minutes."]}}